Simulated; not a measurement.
{"formula": "ScTiTaO6", "space_group": "P4_2nm", "property": "effective masses", "method": {"name": "r²SCAN without spin–orbit coupling or phonons, as the bare bands' conductivity masses, averaged over each edge's carriers at 300 K", "program": "The DFT code and BoltzTraP2 26.3.1", "known_error": "In our tests against HSE06 with spin–orbit coupling, r²SCAN's mean masses were 8% off for the electrons of 12 semiconductors and 13% off for the holes of nine, which were mostly too light."}, "notes": ["A carrier's mass is the harmonic mean over directions.", "The distance to the next band is the least at one k-point, among the states within 0.1 eV of the edge.", "Spin–orbit coupling on its heavy atoms can change the masses markedly.", "Coordinates of k are in the reciprocal axes of the conventional cell.", "The remaining notes are on the crystal's structure and ground state.", "The gap in r²SCAN is typically 20 to 30% too narrow, by our tests."], "values": {"electron_mass_mₑ": 2.4, "electron_masses_by_direction_mₑ": {"in the ab plane": 3.8, "along c": 1.4}, "electron_density_of_states_mass_mₑ": 7.5, "effective_density_of_conduction_states_at_300_K_per_cm3": 5.1e+20, "conduction_bottom_at": "near k = (0.24, 0, 0)", "distance_to_the_next_conduction_band_eV": 0.12, "hole_mass_mₑ": 2.1, "hole_masses_by_direction_mₑ": {"in the ab plane": 1.9, "along c": 2.5}, "hole_density_of_states_mass_mₑ": 2.1, "effective_density_of_valence_states_at_300_K_per_cm3": 7.7e+19, "valence_top_at": "Γ", "distance_to_the_next_valence_band_eV": 0.24}, "structure": {"cell": {"a": 4.706, "c": 9.213}, "sites": [["Sc", "2a", 0, 0, 0], ["Ti", "2a", 0, 0, 0.3316], ["Ta", "2a", 0, 0, 0.666], ["O", "4c", 0.1869, 0.1869, 0.4964], ["O", "4c", 0.1999, 0.1999, 0.175], ["O", "4c", 0.2024, 0.2024, 0.8216]], "relaxed_in": "r²SCAN", "starting_structure": "a calculated one from the Alexandria database"}, "ground_state": {"method": "r²SCAN", "program": "dft", "energy_above_hull_meV_per_atom": 28, "magnetic_order": "none"}, "run_times": {"this_property": ["r²SCAN single point with band energies, 3 runs (18 atoms, 75 k-points): from 14 s (bands at 1 k-point) to 21 s (bands at 40 k-points) on 4 vCPUs (AMD EPYC), summing to 53 s.", "r²SCAN single point with band energies, 4 runs (18 atoms, 75 k-points): from 17 s (bands at 194 k-points) to 26 s (bands at 320 k-points) on 16 vCPUs (AMD EPYC), summing to 84 s.", "BoltzTraP2, band interpolation and Boltzmann transport (18 atoms, 6 bands, 457 irreducible k-points): 17 s on 4 vCPUs (AMD EPYC).", "Together these used 27 vCPU-minutes."]}}